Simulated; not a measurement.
{"formula": "BiSb7Te12", "space_group": "C2/m", "property": "self-trapping of a carrier as a small polaron", "of": {"carrier": "hole"}, "method": {"name": "r²SCAN+rVV10 supercell at one k-point, searched from several distortions in PBEsol, with the carrier's self-interaction avoided by taking its energy from an orbital of the distorted, neutral cell and its forces from a run with a twentieth of it", "program": "VASP 6.6.1, with our DFT code for the permittivities", "known_error": "In 34 cases in oxides and halides, of which only three were free holes, it agreed with measurement on whether a carrier traps itself."}, "notes": ["Only a few of the crystal's bonds and sites were distorted, so a trap elsewhere isn't ruled out.", "The values leave out spin–orbit coupling.", "The remaining notes are on the crystal's structure and ground state.", "The ground state's band edges weren't searched for again with spin–orbit coupling, so its gap with that may be too wide. The ground state's two gaps alone don't show whether spin–orbit coupling has inverted the bands.", "Without spin–orbit coupling, the gap in r²SCAN+rVV10 of a compound of Pb, Bi or Po can be far wider than the real one, as it is in PbTe and Bi₂Te₃.", "With spin–orbit coupling a gap in r²SCAN+rVV10 is usually too narrow, unless the bands are inverted, so it needn't be nearer the real one than the gap without."], "values": {"trapping_energy_eV": 0.0}, "structure": {"cell": {"a": 14.898, "b": 17.192, "c": 11.474, "beta": 115.62}, "sites": [["Bi", "4i", 0.1035, 0, 0.8066], ["Sb", "4i", 0.3949, 0, 0.1879], ["Sb", "8j", 0.1004, 0.2498, 0.8055], ["Sb", "8j", 0.146, 0.375, 0.1919], ["Sb", "8j", 0.1477, 0.1257, 0.1908], ["Te", "2a", 0, 0, 0], ["Te", "2b", 0, 0.5, 0], ["Te", "4g", 0, 0.2499, 0], ["Te", "4i", 0.2198, 0, 0.6411], ["Te", "4i", 0.2852, 0, 0.3531], ["Te", "8j", 0.0341, 0.3754, 0.3547], ["Te", "8j", 0.0393, 0.1284, 0.3591], ["Te", "8j", 0.215, 0.2503, 0.6455], ["Te", "8j", 0.2491, 0.3741, -0.0004]], "relaxed_in": "r²SCAN+rVV10", "starting_structure": "an ordered model of a disordered alloy, made by putting other elements into a structure from the Materials Project or the Crystallography Open Database and relaxing it with the learned potential PET-OMat"}, "ground_state": {"method": "r²SCAN+rVV10", "program": "our DFT code", "energy_above_hull_meV_per_atom": 0, "magnetic_order": "none"}, "notes_on_the_results": {"notes": ["The supercell has 80 atoms, and its images lie 13.7 Å apart. In that cell, at one mean-value k-point, away from Γ, VASP relaxed seven starting distortions with PBEsol, in which none bound the hole, and then the likeliest of them with r²SCAN+rVV10. In r²SCAN+rVV10, at that k-point, the undistorted cell's highest filled orbital is 74% on Te and 24% on Sb, counting only what lies within spheres about the atoms.", "No self-trapped hole was found. From the likeliest starting structure it spread too far to count as localised in both functionals, even when the forces that it exerts on the atoms were artificially increased. So the trapping energy is given as 0. A large polaron, wider than the cell, isn't ruled out.", "A starting distortion around a single atom was calculated for Te, Sb and Bi. A lower state may have been missed, since the starting structures covered two of the nine sites of Te and two of the four sites of Sb."]}, "run_times": {"this_property": ["Our DFT code, r²SCAN single point (40 atoms, 8 k-points): 31 s on 4 vCPUs (Intel Xeon).", "Our DFT code, r²SCAN single point (40 atoms, 36 k-points): 30 s on 16 vCPUs (AMD EPYC).", "Our DFT code, r²SCAN single point with band energies, 4 runs (40 atoms, 3×3×3 k-mesh): from 37 s (bands at 30 k-points) to 77 s (bands at 59 k-points) on 16 vCPUs (AMD EPYC), summing to 3.2 min.", "Our DFT code, r²SCAN DFPT permittivity and Born charges with their ground state (40 atoms, 9 k-points): 3.4 min on one H100 GPU.", "Our DFT code, r²SCAN DFPT Γ-point phonons with their ground state (40 atoms, 9 k-points): 11 s on one H100 GPU."]}}